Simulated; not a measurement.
{"formula": "Sm3WO6(BO3)", "space_group": "P6_3", "property": "large polarons", "method": {"name": "r²SCAN, by Fröhlich's model and Feynman's solution of it, from the band masses, the Born charges and the vibrations at Γ", "program": "our DFT code", "known_error": "In our tests on six simple semiconductors and halides, the electrons' coupling lay within 20% of the value that follows from measurements in five (listed by Devreese, arXiv:cond-mat/0004497) and was half of it in CuCl (whose measured phonon we took from memory), and holes, edges of d or f bands and compounds of Pb, Bi or Po weren't tested; none of those tests used our PAW files with 4f in the core."}, "notes": ["Spin–orbit coupling is left out. Where an edge is made of the levels of W, other than s levels, it can change that carrier's mass severalfold, and the other values change with the mass.", "With 4f held in the core, the band edges are those of the other electrons, and the real crystal may have a 4f level between them.", "Masses are in electron masses, at the polar phonons' energy from each band edge, and α is the Fröhlich coupling. The model leaves out short-range forces, which can trap a carrier whatever its α.", "The remaining notes are on the crystal's structure and ground state.", "Sm is calculated as trivalent, with its 4f electrons held in the core, so their moment and levels are left out. Its PAW file is pslibrary's, regenerated with an added f projector that was set by agreement with VASP.", "Sm's empty 4f level may really lie below the conduction band, and narrow the gap.", "The gap in r²SCAN is usually too narrow, unless a real 4f level lies inside it.", "The ground state's values with spin–orbit coupling are our DFT code's without it, plus the changes that VASP finds in r²SCAN, since our DFT code can't add it with our PAW files that hold 4f electrons in the core."], "caution": "Some of these results are doubtful; see the notes after them.", "structure": {"cell": {"a": 8.602, "c": 5.457}, "sites": [["Sm", "6c", 0.0838, 0.3584, 0], ["W", "2b", "1/3", "2/3", 0.4583], ["B", "2a", 0, 0, 0.3409], ["O", "6c", 0.048, 0.1778, 0.3496], ["O", "6c", 0.1366, 0.6204, 0.229], ["O", "6c", 0.1992, 0.73, 0.6631]], "relaxed_in": "r²SCAN", "starting_structure": "a calculated one from the Materials Project"}, "values": {"electron_frohlich_coupling": 4.46, "electron_polaron_binding_meV": 313, "electron_polaron_mass_m_e": 10, "hole_frohlich_coupling": null, "hole_polaron_binding_meV": null, "hole_polaron_mass_m_e": null, "mean_longitudinal_polar_phonon_meV": 66}, "ground_state": {"method": "r²SCAN", "program": "our DFT code", "energy_above_hull_meV_per_atom": 0, "magnetic_order_without_4f_moments": "none"}, "notes_on_the_results": {"notes": ["ε∞ is 4.15 and ε₀ is 14.6, and 1/ε∞ − 1/ε₀, as a mean over directions, is 0.172. The longitudinal polar modes that screen most lie between 29 and 104 meV. One mean stands for them only roughly.", "Electrons, at Γ: the conductivity mass is 3.1, and α uses ⟨√m⟩² = 3.0. Summed over the polar modes, α is 4.46, and with a mean phonon of 66 meV the length √(ħ/2mω) is 4.4 Å. The polaron is bound by 313 meV, and its mass is 10. So heavy a carrier, with so short a length, may really be a small polaron, which this model doesn't describe.", "Holes, at M: the conductivity mass is 4.8, and α uses ⟨√m⟩² = 4.6. Summed over the polar modes, α is 5.49, and with a mean phonon of 66 meV the length √(ħ/2mω) is 3.5 Å. The polaron is bound by 393 meV, and its mass is 55. With the band's anisotropy, the coupling adds to the polaron's mass, to first order, as α = 7.85 would in a round band. By direction and band, the masses run from about 1.3 to 23 or more, so one mass stands for them only roughly. The polaron's mass is unsure, since at so strong a coupling it rises steeply with any error in α, and the carrier may trap itself. The conductivity mass and the polaron's mass are unsure, since they depend on how the band is interpolated and averaged between the calculated directions. None of these numbers for the holes counts as a value, since in some directions their band turns back short of the energy at which its mass is fitted, so that the fitted masses jump from one direction to the next.", "Each band within 0.12 eV of an edge is calculated out to 0.4 Å⁻¹ from it, and interpolated smoothly between the calculated directions. The conductivity mass is from the carriers' mean squared speed in those bands, by Boltzmann's weights. Their kT is set to two fifths of the phonons' energy, so that a parabolic band's current would be carried at that energy.", "For the coupling and the range of masses, a band is taken as a parabola in each direction, which understates α and the polaron's mass where it flattens further out. Where it doesn't reach the phonons' energy, the parabola is fitted where it comes nearest to that, and is rough. In the coupling, a split-off band counts by its Boltzmann factor at 300 K, or is left out if it's over 0.04 eV away and flat in some direction. A polaron's mass is the conductivity mass times the factor that Feynman's whole solution gives for the ellipsoid that best fits its band."]}, "run_times": {"this_property": ["Our DFT code, r²SCAN DFPT Γ-point phonons, permittivity and Born charges with their ground state (28 atoms, 45 k-points): 74 min on 4 vCPUs (Intel Xeon 6975P-C).", "Our DFT code, r²SCAN single point with band energies, 2 runs (28 atoms, 45 k-points): 17 s (bands at 49 k-points) and 43 s (bands at 91 k-points) on 16 vCPUs (Intel Xeon).", "Together these used 5.2 vCPU-hours."]}}